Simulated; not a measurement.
{"formula": "Li2TlCrF6", "space_group": "C2/c", "property": "refractive index and optical absorption", "method": {"name": "r²SCAN+U by independent particles, moved to HSE06's gap, without excitons, local fields, phonons or spin–orbit coupling", "program": "dft", "known_error": "We have no test on magnets, and in our tests on 54 other crystals with direct gaps over 1.2 eV, it missed the refractive index measured below the gap by 3% on average."}, "notes": ["In a magnet one shift for all transitions is crude, and those within an ion's own shell, which colour many such crystals, are missing. If p, d or f levels of Tl form a band edge, spin–orbit coupling mixes them, which can brighten a weak or forbidden transition, though not one that parity forbids, and can shrink the spread between polarisations.", "Spin–orbit coupling, which is left out, narrows the band gap by an estimated 0.12 eV, and may move the onsets by as much.", "The onsets share the error of HSE06's gap. In our tests on 44 magnetic insulators of 3d metals, HSE06 missed the measured gap, mostly an edge of absorption, by 0.7 eV on average, and was usually too wide.", "The remaining notes are on the crystal's structure and ground state.", "In our tests on five chlorides and bromides, the gap in r²SCAN with a U was up to 1.5 eV too narrow. We have tested no fluoride, whose gap may be several eV too narrow.", "With spin–orbit coupling a gap in r²SCAN+U is usually too narrow, so it needn't be nearer the real one than the gap without.", "r²SCAN+U can choose the wrong magnetic order, or give one to a crystal that really has none."], "caution": "The crystal's structure or ground state is in some doubt; see the notes after the results.", "values": {"refractive_index_at_long_wavelengths": 1.62, "electronic_permittivity": 2.63, "refractive_index_at_589_nm": 1.64, "refractive_index_at_589_nm_by_polarisation": {"along a": 1.61, "along b": 1.65, "along c": 1.67}, "birefringence_at_long_wavelengths": 0.056, "birefringence_at_589_nm": 0.065, "abbe_number": 41, "onset_of_direct_absorption_at_1_per_μm_eV": 5.24, "onset_above_band_gap_eV": 0.03, "onset_of_direct_absorption_at_10_per_μm_eV": 6.38, "direct_absorption_at_589_nm_per_μm": 0, "efficiency_of_an_ideal_solar_cell_0.5_μm_thick_by_direct_absorption_percent": 0.0}, "structure": {"cell": {"a": 8.265, "b": 10.485, "c": 6.005, "beta": 90.48}, "sites": [["Li", "8f", 0.152, 0.1006, 0.1754], ["Tl", "4e", 0, 0.404, 0.25], ["Cr", "4e", 0, 0.8093, 0.25], ["F", "8f", 0.0557, 0.1829, 0.443], ["F", "8f", 0.15, 0.3227, 0.8212], ["F", "8f", 0.1564, 0.0603, 0.8231]], "relaxed_in": "r²SCAN+U (U = 1 eV on Cr)", "starting_structure": "a calculated one from the Alexandria database"}, "ground_state": {"method": "r²SCAN+U", "program": "dft", "energy_above_hull_meV_per_atom": 28, "magnetic_order": "ferromagnetic", "kind_of_order_is_decided_in_this_method": false}, "notes_on_the_results": {"notes": ["Every transition is moved up by 1.26 eV, which makes the least direct gap 5.24 eV, as in HSE06. The band gap in HSE06 is 5.21 eV, and without phonons nothing is absorbed between the two.", "The transition across r²SCAN+U's least direct gap, at Γ, is forbidden or nearly so: its Kane energy 2|p|²/m is under 0.01 eV. The first transition at that point whose mean Kane energy is 1 eV or more lies 1.25 eV higher.", "Some polarisation reaches 1 per μm at 5.24 eV, and at 5.38 eV all of them do, a spread of 0.14 eV. The first polarisation lies nearly perpendicular to the ab plane and the last along a, 85° apart.", "Up to 12 eV, the mean ε₂, smoothed by 0.1 eV, has peaks of 0.42 at 5.7 eV, 2.3 at 6.5 eV and 4.4 at 8.8 eV.", "The remaining notes are on the crystal's structure and ground state.", "The magnetic order is undecided, since the lowest states are too close to rank with confidence.", "The gap depends on the order: in r²SCAN+U and on the same k-points, another state, with opposed spins and no net moment, has a gap that is 0.22 eV wider."]}, "run_times": {"this_property": ["HSE06 single point with band energies (20 atoms, 3×3×3 k-mesh, bands at 7 k-points, spin-polarised): 21 s on 16 vCPUs (AMD EPYC).", "r²SCAN+U single point with independent-particle optics (20 atoms, 144 k-points, 72-point k-mesh for the optics, 146 bands, k·p interpolation between the k-points, spin-polarised): 99 s on 16 vCPUs (Intel Xeon).", "r²SCAN+U single point with independent-particle optics (20 atoms, 144 k-points, 1 k-point for the optics, 44 empty bands, spin-polarised): 56 s on 16 vCPUs (Intel Xeon).", "Together these used 47 vCPU-minutes."]}}